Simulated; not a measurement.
{"series": "Ions by the loss of H from HfHClₙ, in the gas", "what_changes": "the number of Cl ligands, n", "about": "These values are gathered from the members' own records, and the series may have further members that aren't given here. A pair of members is compared in the methods that have both. The methods disagree on it if two put it in opposite orders, each by more than any stated margin, and it's otherwise too close to tell if one is within that margin. Signs are counted likewise. A percentage is null where the mean size is within the margin. Agreement between methods doesn't show that they're right.", "quantities": [{"quantity": "the threshold at 0 K of dissociative attachment, with the electron on what is lost, in eV", "methods_and_checks": ["A threshold is the least energy that an electron has to bring for the parts at rest, with no barrier or resonance calculated, and a negative one means that the step gives out energy. Single points in PySCF, in a triple-zeta basis with diffuse functions (quadruple zeta for CCSD(T)), on ωB97X-D3(BJ) structures, with a shared spin–orbit shift and, unless the value is vertical, zero-point energy. A member may never have been made. Each ion has the lowest form that any start reached. Other isomers weren't searched for, and may lie lower. Thresholds of attachment aren't checked against measurements."], "members": [{"member": "e⁻ + HfH → Hf + H⁻", "note": "One determinant may give only part of the spin–orbit lowering of the free Hf, so thresholds that produce it may be too high.", "ωB97M-V": 1.99, "PBE0-D3(BJ)": 2.07, "r²SCAN-D4": 2.13, "B2GP-PLYP-D3(BJ)": 2.14, "CCSD(T)": 2.08}, {"member": "e⁻ + HfHCl → HfCl + H⁻", "note": "In ωB97M-V, HfHCl is a mixture of spins (⟨S²⟩ is 0.26, against 0.00 for a pure singlet), and no energy is corrected for that. In the reference determinant of B2GP-PLYP-D3(BJ), HfCl is a mixture of spins (⟨S²⟩ is 0.90, against 0.75 for a pure doublet), which makes B2GP-PLYP-D3(BJ) less sure.", "ωB97M-V": 2.11, "PBE0-D3(BJ)": 2.28, "r²SCAN-D4": 2.33, "B2GP-PLYP-D3(BJ)": 2.27, "CCSD(T)": 2.09}, {"member": "e⁻ + HfHCl2 → HfCl2 + H⁻", "note": "In the reference determinant of CCSD(T), HfCl2 is a mixture of spins (⟨S²⟩ is 0.51, against 0.00 for a pure singlet), which makes CCSD(T) and B2GP-PLYP-D3(BJ) less sure.", "ωB97M-V": 2.16, "PBE0-D3(BJ)": 2.43, "r²SCAN-D4": 2.47, "B2GP-PLYP-D3(BJ)": 2.47, "CCSD(T)": 2.24}, {"member": "e⁻ + HfHCl3 → HfCl3 + H⁻", "ωB97M-V": 2.52, "PBE0-D3(BJ)": 2.54, "r²SCAN-D4": 2.48, "B2GP-PLYP-D3(BJ)": 2.68, "CCSD(T)": 2.53}], "agreement": {"margin": 0.05, "all methods": {"on_each_member's_sign": {"agree": 4, "disagree": 0}, "on_each_pair's_order": {"agree": 3, "disagree": 0, "too_close_to_tell": 3}}, "PBE0-D3(BJ) against ωB97M-V": {"on_each_member's_sign": {"agree": 4, "disagree": 0}, "on_each_pair's_order": {"agree": 5, "disagree": 0, "too_close_to_tell": 1}, "mean_difference": 0.135, "mean_absolute_difference_as_percent_of_the_mean_size": 6.2, "mean_absolute_difference_in_changes_between_members_as_percent_of_their_mean_size": 51.2}, "r²SCAN-D4 against ωB97M-V": {"on_each_member's_sign": {"agree": 4, "disagree": 0}, "on_each_pair's_order": {"agree": 4, "disagree": 0, "too_close_to_tell": 2}, "mean_difference": 0.158, "mean_absolute_difference_as_percent_of_the_mean_size": 8.1, "mean_absolute_difference_in_changes_between_members_as_percent_of_their_mean_size": 68.9}, "B2GP-PLYP-D3(BJ) against ωB97M-V": {"on_each_member's_sign": {"agree": 4, "disagree": 0}, "on_each_pair's_order": {"agree": 5, "disagree": 0, "too_close_to_tell": 1}, "mean_difference": 0.195, "mean_absolute_difference_as_percent_of_the_mean_size": 8.9, "mean_absolute_difference_in_changes_between_members_as_percent_of_their_mean_size": 29.3}, "CCSD(T) against ωB97M-V": {"on_each_member's_sign": {"agree": 4, "disagree": 0}, "on_each_pair's_order": {"agree": 4, "disagree": 0, "too_close_to_tell": 2}, "mean_difference": 0.04, "mean_absolute_difference_as_percent_of_the_mean_size": 2.3, "mean_absolute_difference_in_changes_between_members_as_percent_of_their_mean_size": 24.4}}}, {"quantity": "the threshold at 0 K of dissociative ionisation, in eV", "methods_and_checks": ["A threshold is the least energy that an electron has to bring for the parts at rest, with no barrier or resonance calculated, and a negative one means that the step gives out energy. Single points in PySCF, in a triple-zeta basis with diffuse functions (quadruple zeta for CCSD(T)), on ωB97X-D3(BJ) structures, with a shared spin–orbit shift and, unless the value is vertical, zero-point energy. A member may never have been made. Each ion has the lowest form that any start reached. Other isomers weren't searched for, and may lie lower. The check that follows covers only the members that are marked as within it. On 16 measured thresholds of dissociative ionisation (of halomethanes, three hydrides and three carbonyls), ωB97M-V is off by a mean of 0.25 eV (2.1%), which passes the limit of 3% that was set beforehand, as do its trends."], "members": [{"member": "e⁻ + HfH → Hf⁺ + H + 2 e⁻", "note": "The spin–orbit shift, which is only rough for a transition metal's ions, is 0.11 eV for this value. In ωB97M-V, Hf⁺ is a mixture of spins (⟨S²⟩ is 0.91, against 0.75 for a pure doublet), and no energy is corrected for that. Its own record has more doubts.", "ωB97M-V": 9.21, "PBE0-D3(BJ)": 9.23, "r²SCAN-D4": 9.35, "B2GP-PLYP-D3(BJ)": 9.14, "CCSD(T)": 9.23}, {"member": "e⁻ + HfHCl → HfCl⁺ + H + 2 e⁻", "note": "In ωB97M-V, HfHCl is a mixture of spins (⟨S²⟩ is 0.26, against 0.00 for a pure singlet), and no energy is corrected for that. In ωB97M-V, HfCl⁺ is a mixture of spins (⟨S²⟩ is 0.39, against 0.00 for a pure singlet), and no energy is corrected for that.", "ωB97M-V": 9.86, "PBE0-D3(BJ)": 9.78, "r²SCAN-D4": 9.84, "B2GP-PLYP-D3(BJ)": 9.75, "CCSD(T)": 9.89}, {"member": "e⁻ + HfHCl2 → HfCl2⁺ + H + 2 e⁻", "ωB97M-V": 10.58, "PBE0-D3(BJ)": 10.42, "r²SCAN-D4": 10.5, "B2GP-PLYP-D3(BJ)": 10.44, "CCSD(T)": 10.58}, {"member": "e⁻ + HfHCl3 → HfCl3⁺ + H + 2 e⁻", "ωB97M-V": 11.06, "PBE0-D3(BJ)": 10.88, "r²SCAN-D4": 10.94, "B2GP-PLYP-D3(BJ)": 10.94, "CCSD(T)": 11.05}], "agreement": {"margin": 0.05, "all methods": {"on_each_member's_sign": {"agree": 4, "disagree": 0}, "on_each_pair's_order": {"agree": 6, "disagree": 0}}, "PBE0-D3(BJ) against ωB97M-V": {"on_each_member's_sign": {"agree": 4, "disagree": 0}, "on_each_pair's_order": {"agree": 6, "disagree": 0}, "mean_difference": -0.1, "mean_absolute_difference_as_percent_of_the_mean_size": 1.1, "mean_absolute_difference_in_changes_between_members_as_percent_of_their_mean_size": 10.8}, "r²SCAN-D4 against ωB97M-V": {"on_each_member's_sign": {"agree": 4, "disagree": 0}, "on_each_pair's_order": {"agree": 6, "disagree": 0}, "mean_difference": -0.02, "mean_absolute_difference_as_percent_of_the_mean_size": 0.9, "mean_absolute_difference_in_changes_between_members_as_percent_of_their_mean_size": 13.4}, "B2GP-PLYP-D3(BJ) against ωB97M-V": {"on_each_member's_sign": {"agree": 4, "disagree": 0}, "on_each_pair's_order": {"agree": 6, "disagree": 0}, "mean_difference": -0.11, "mean_absolute_difference_as_percent_of_the_mean_size": 1.1, "mean_absolute_difference_in_changes_between_members_as_percent_of_their_mean_size": 3.5}, "CCSD(T) against ωB97M-V": {"on_each_member's_sign": {"agree": 4, "disagree": 0}, "on_each_pair's_order": {"agree": 6, "disagree": 0}, "mean_difference": 0.01, "mean_absolute_difference_as_percent_of_the_mean_size": 0.1, "mean_absolute_difference_in_changes_between_members_as_percent_of_their_mean_size": 2.2}}}, {"quantity": "the threshold at 0 K of dissociative attachment, with the electron on what remains, in eV", "methods_and_checks": ["A threshold is the least energy that an electron has to bring for the parts at rest, with no barrier or resonance calculated, and a negative one means that the step gives out energy. Single points in PySCF, in a triple-zeta basis with diffuse functions (quadruple zeta for CCSD(T)), on ωB97X-D3(BJ) structures, with a shared spin–orbit shift and, unless the value is vertical, zero-point energy. A member may never have been made. Each ion has the lowest form that any start reached. Other isomers weren't searched for, and may lie lower. Thresholds of attachment aren't checked against measurements."], "members": [{"member": "e⁻ + HfHCl → HfCl⁻ + H", "note": "In ωB97M-V, HfHCl is a mixture of spins (⟨S²⟩ is 0.26, against 0.00 for a pure singlet), and no energy is corrected for that.", "ωB97M-V": 2.55, "PBE0-D3(BJ)": 2.36, "r²SCAN-D4": 2.42, "B2GP-PLYP-D3(BJ)": 2.42, "CCSD(T)": 2.43}, {"member": "e⁻ + HfHCl2 → HfCl2⁻ + H", "ωB97M-V": 1.67, "PBE0-D3(BJ)": 1.73, "r²SCAN-D4": 1.91, "B2GP-PLYP-D3(BJ)": 1.62, "CCSD(T)": 1.62}, {"member": "e⁻ + HfHCl3 → HfCl3⁻ + H", "ωB97M-V": 1.94, "PBE0-D3(BJ)": 1.93, "r²SCAN-D4": 2.06, "B2GP-PLYP-D3(BJ)": 1.86, "CCSD(T)": 1.81}], "agreement": {"margin": 0.05, "all methods": {"on_each_member's_sign": {"agree": 3, "disagree": 0}, "on_each_pair's_order": {"agree": 3, "disagree": 0}}, "PBE0-D3(BJ) against ωB97M-V": {"on_each_member's_sign": {"agree": 3, "disagree": 0}, "on_each_pair's_order": {"agree": 3, "disagree": 0}, "mean_difference": -0.0467, "mean_absolute_difference_as_percent_of_the_mean_size": 4.2, "mean_absolute_difference_in_changes_between_members_as_percent_of_their_mean_size": 28.4}, "r²SCAN-D4 against ωB97M-V": {"on_each_member's_sign": {"agree": 3, "disagree": 0}, "on_each_pair's_order": {"agree": 3, "disagree": 0}, "mean_difference": 0.0767, "mean_absolute_difference_as_percent_of_the_mean_size": 8.0, "mean_absolute_difference_in_changes_between_members_as_percent_of_their_mean_size": 42.0}, "B2GP-PLYP-D3(BJ) against ωB97M-V": {"on_each_member's_sign": {"agree": 3, "disagree": 0}, "on_each_pair's_order": {"agree": 3, "disagree": 0}, "mean_difference": -0.0867, "mean_absolute_difference_as_percent_of_the_mean_size": 4.2, "mean_absolute_difference_in_changes_between_members_as_percent_of_their_mean_size": 9.1}, "CCSD(T) against ωB97M-V": {"on_each_member's_sign": {"agree": 3, "disagree": 0}, "on_each_pair's_order": {"agree": 3, "disagree": 0}, "mean_difference": -0.1, "mean_absolute_difference_as_percent_of_the_mean_size": 4.9, "mean_absolute_difference_in_changes_between_members_as_percent_of_their_mean_size": 9.1}}}]}